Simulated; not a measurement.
{"formula": "C26H18Cl2N2Pd", "space_group": "P-1", "property": "orbital make-up of the electronic states", "method": {"name": "r²SCAN+rVV10, with Löwdin's projections of the states", "program": "our DFT code", "known_error": "In our tests on 61 crystals, our DFT code and VASP agreed within 0.05 eV on a centre and 1 point on a share nine times in ten, but another choice of orbitals often changes a share by 10 to 60% of itself, and typically moves a centre by 0.1 eV, or by 0.3 for an early metal's d and 0.7 for a metal's p."}, "notes": ["Our DFT code projects the states on free atoms' orbitals, made orthogonal by Löwdin's method, and our own script averages over energy, so counts and shares are approximate.", "A shell's centre is the mean energy of the middle 80% of its filled states, over all its element's atoms, and its marks are the means around their 10% and 90% points. Its count includes its share of the bonds, so a formally empty shell has one too.", "Energies are from the valence-band top, and states are counted down to −12 eV. A shell may have gaps between its marks, so its centre is a mean and needn't be a level. Weight in a distant band can pull a mark far out, and the centre too.", "The shares of the highest filled and the lowest empty state are means over any states that are degenerate with them. Those within 0.3 eV can differ, since a flatter band nearby can outweigh that state.", "The rest of the states lies in shells that aren't named, such as most elements' outer s, or in no orbital, as between the atoms. Most metals' empty p shells aren't projected on, so their neighbours' counts and shares take in part of that weight."], "caution": "Some of these results are doubtful; see the notes after them.", "values": {"filled_shells": {"N 2p": {"electrons_per_atom": 3.5, "centre_eV": -5.33, "lower_mark_eV": -10.1, "upper_mark_eV": -1.4}, "H 1s": {"electrons_per_atom": 0.7, "centre_eV": -5.96, "lower_mark_eV": -9.8, "upper_mark_eV": -3.4}, "Pd 4d": {"electrons_per_atom": 8.7, "centre_eV": -1.68, "lower_mark_eV": -4.7, "upper_mark_eV": -0.3}, "C 2p": {"electrons_per_atom": 2.8, "centre_eV": -5.03, "lower_mark_eV": -9.5, "upper_mark_eV": -1.4}, "Cl 3p": {"electrons_per_atom": 5.6, "centre_eV": -1.85, "lower_mark_eV": -3.8, "upper_mark_eV": -0.4}}, "shares_within_0.3_eV_of_the_valence_band_top_percent": {"C 2p": 35, "Pd 4d": 31, "Cl 3p": 26, "N 2p": 6, "the rest": 1}, "shares_within_0.3_eV_of_the_conduction_band_bottom_percent": {"C 2p": 82, "N 2p": 15, "Pd 4d": 1, "the rest": 2}, "shares_of_the_highest_filled_state_percent": {"C 2p": 63, "N 2p": 16, "Pd 4d": 15, "Cl 3p": 4, "the rest": 1}, "shares_of_the_lowest_empty_state_percent": {"C 2p": 83, "N 2p": 14, "the rest": 2}}, "structure": {"cell": {"a": 8.034, "b": 8.832, "c": 8.964, "alpha": 66.47, "beta": 75.54, "gamma": 67.21}, "sites": [["N", "2i", 0.1019, 0.7574, 0.9765], ["H", "2i", 0.0488, 0.3175, 0.5233], ["H", "2i", 0.1293, 0.0062, 0.2308], ["H", "2i", 0.1627, 0.4299, 0.667], ["H", "2i", 0.1968, 0.0419, 0.4667], ["H", "2i", 0.1917, 0.7664, 0.2344], ["H", "2i", 0.3196, 0.3076, 0.9099], ["H", "2i", 0.3968, 0.5235, 0.4254], ["H", "2i", 0.4564, 0.7665, 0.6134], ["H", "2i", 0.48, 0.1914, 0.1534], ["Pd", "1a", 0, 0, 0], ["C", "2i", 0.0163, 0.3068, 0.4185], ["C", "2i", 0.0619, 0.7352, 0.85], ["C", "2i", 0.0632, 0.1273, 0.256], ["C", "2i", 0.101, 0.5557, 0.6843], ["C", "2i", 0.1007, 0.1481, 0.3861], ["C", "2i", 0.1428, 0.5717, 0.821], ["C", "2i", 0.216, 0.6221, 0.0811], ["C", "2i", 0.2598, 0.4329, 0.9286], ["C", "2i", 0.2564, 0.6418, 0.2157], ["C", "2i", 0.2983, 0.4546, 0.0601], ["C", "2i", 0.3707, 0.5047, 0.3223], ["C", "2i", 0.4172, 0.3163, 0.1724], ["C", "2i", 0.4528, 0.3401, 0.3012], ["Cl", "2i", 0.227, 0.0819, 0.8026]], "relaxed_in": "r²SCAN+rVV10", "starting_structure": "a measured one from the Crystallography Open Database"}, "ground_state": {"method": "r²SCAN+rVV10", "program": "our DFT code", "energy_above_hull_meV_per_atom": 202, "magnetic_order": "none"}, "notes_on_the_results": {"notes": ["What a shell has below the lowest energy that is counted, as in the 2s bands of N, O and F, is left out, so its count can be short. That limit may run through a band here, so the marks and centres of N 2p may depend on it.", "The remaining notes are on the crystal's structure and ground state.", "In our tests on crystals of molecules, so narrow a gap in r²SCAN+rVV10 was typically 25 to 40% narrower than HSE06's."]}, "run_times": {"this_property": ["Our DFT code, r²SCAN+rVV10 single point with density of states (49 atoms, 48 k-points, 448-point k-mesh for the density of states): 1.8 min on 16 vCPUs (AMD EPYC)."]}}